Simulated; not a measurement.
{"formula": "Mg4Ni5Bi4", "space_group": "R3m", "property": "plasma frequency and Fermi velocity", "method": {"name": "r²SCAN", "program": "The DFT code and BoltzTraP2 26.3.1", "known_error": "In our tests on 28 metals, its plasma frequencies missed the measured ones by 13% in the median and were mostly too high, most of all in the magnets Fe and FeSn, at 1.7 and 2.6 times the measured."}, "notes": ["BoltzTraP2 interpolated the bands from 625 irreducible k-points. The sums over the Fermi surface are at 300 K, without spin–orbit coupling. The plasma frequency is Drude's, unscreened. All electrons are taken to have one mean free path λ, which isn't calculated. Correlations that make electrons heavier are left out."], "structure": {"cell": {"a": 4.411, "c": 42.932}, "sites": [["Mg", "3a", 0, 0, 0], ["Mg", "3a", 0, 0, 0.2458], ["Mg", "3a", 0, 0, 0.4971], ["Mg", "3a", 0, 0, 0.7479], ["Ni", "3a", 0, 0, 0.0607], ["Ni", "3a", 0, 0, 0.3095], ["Ni", "3a", 0, 0, 0.5624], ["Ni", "3a", 0, 0, 0.8099], ["Ni", "3a", 0, 0, 0.9343], ["Bi", "3a", 0, 0, 0.123], ["Bi", "3a", 0, 0, 0.3733], ["Bi", "3a", 0, 0, 0.6245], ["Bi", "3a", 0, 0, 0.8715]], "relaxed_in": "r²SCAN", "starting_structure": "a calculated one from the Open Quantum Materials Database"}, "values": {"plasma_frequency_eV": 3.98, "rms_fermi_velocity_1e5_m_per_s": 4.9, "resistivity_times_mean_free_path_1e-16_ohm_m2": 16.0, "lowest_plasma_frequency_eV": 3.06, "highest_plasma_frequency_eV": 4.36, "resistivity_times_mean_free_path_along_best_axis_1e-16_ohm_m2": 13.3, "resistivity_times_mean_free_path_along_worst_axis_1e-16_ohm_m2": 27.1}, "ground_state": {"method": "r²SCAN", "program": "dft", "energy_above_hull_meV_per_atom": 54, "magnetic_order": "none"}, "notes_on_the_results": {"notes": ["The plasma frequency is 4.36 eV in the ab plane and 3.06 along c, with a root mean square of 3.98. On their own k-mesh, these sums have 0.47 states per eV and atom at the Fermi level.", "The resistivity times λ is 13.3 × 10⁻¹⁶ Ω m² in the ab plane and 27.1 along c, with a harmonic mean of 16.0."]}, "run_times": {"this_property": ["r²SCAN single point with band energies, 7 runs (13 atoms, 196 k-points): from 10 s (bands at 111 k-points) to 2.3 min (bands at 625 k-points) on 16 vCPUs, summing to 6.0 min.", "BoltzTraP2, band interpolation and Boltzmann transport, 4 runs (13 atoms, 10 bands): from 3 s (48 irreducible k-points) to 7 s (625 irreducible k-points) on 4 vCPUs (Intel Xeon), summing to 19 s.", "Together these used 98 vCPU-minutes."]}}